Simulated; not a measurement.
{"material": "amorphous Ti₅₇Te₄₃ oxide", "family": "optical oxide films and glasses", "design": {"base": "Ti", "second": "Te", "second_percent": 43, "third": null, "third_percent": 0, "fourth": null, "fourth_percent": 0}, "nominal_atomic_percent": {"O": 66.67, "Te": 14.33, "Ti": 19.0}, "method": "One cell of this glass, which learned potentials quenched from the melt and DFT then relaxed. One cell's values scatter about the glass's. Springs kept the hot anions from pairing. So fast a quench leaves more disorder than a real glass has, and the composition may really crystallise or unmix. VASP then calculated the cells in r²SCAN+rVV10 at one k-point, without spin. A cell counts as relaxed if no force is over 0.15 eV/Å. A learned potential proposes how the ions follow a strain or a field, and directions in which it slides are pinned. That can leave one cell's modulus a fifth too high. The moduli are Voigt's averages, an upper bound. Neighbours are counted within 1.32 times the cation's usual distance to its three nearest anions, and their means are over the cations. The mean bond length averages each kind of bond's median. The formation energy is from the elements' crystals and molecules, whose runs had their own cutoff and k-meshes, with no correction. The electrons' responses are plain r²SCAN's. The spectrum is of independent electrons on a finer mesh, with the empty bands raised by HSE06's shift. Tauc's line is fitted where α is 30,000 to 200,000 per cm, and no gap is given where it ends well below the cells' lowest transitions. The index is at 633 nm, from ε∞ in a finite field, with that spectrum's dispersion.", "check_against_measurements": {"summary": "Against measurements on dense films and bulk glasses of oxides and oxynitrides, this method's mean error, and its root-mean-square error in a change, were: density 1% low and 5% (45 cases); Young's modulus 18% low and 21% (29 cases); index 1% high and 3% (34 cases); dielectric constant κ 3% low and 37% (76 cases); Tauc gap 13% low and 23% (31 cases, and 1 with no value). Over amorphous materials of all sorts, they were 1% high and 2% for 50 bond lengths, and 1% high and 13% for 53 coordination numbers. No formation energy or thermal conductivity was compared.", "properties": {"density": {"bar": "met", "least_change_taken_as_resolved": "12%"}, "Young's modulus": {"bar": "missed, with an error in a change of 21% (23% among films), against a bar of 11% and 64% for predicting no change", "least_change_taken_as_resolved": "26%"}, "refractive index": {"bar": "missed, with an error in a change of 4.1% among films, against a bar of 3.5% and 19% for predicting no change", "least_change_taken_as_resolved": "7%"}, "dielectric constant κ": {"bar": "missed, with an error in a change of 37% (45% among films), against a bar of 15% and 90% for predicting no change", "least_change_taken_as_resolved": "57%"}, "Tauc gap": {"bar": "missed, with an error in a change of 23%, against a bar of 9% and 39% for predicting no change", "least_change_taken_as_resolved": "26%"}, "mean bond length": {"bar": "missed, with an error in a change of 2.7% among films, against a bar of 2% and 22% for predicting no change", "least_change_taken_as_resolved": "4%"}, "mean coordination number": {"bar": "missed, with an error in a change of 13% (15% among films), against a bar of 10% and 69% for predicting no change", "least_change_taken_as_resolved": "17%"}}}, "atoms_in_the_cell": {"O": 66, "Te": 14, "Ti": 19}, "density_g_per_cm3": 4.642, "youngs_modulus_gpa": 69.102, "mean_coordination": 4.879, "mean_bond_length_angstrom": 1.933, "formation_energy_ev_per_atom": -2.347, "static_dielectric_constant": 25.379, "refractive_index": 2.287, "tauc_gap_ev": 3.571, "bulk_modulus_gpa": 56.699, "shear_modulus_gpa": 26.642, "electronic_dielectric_constant": 4.908, "hse06_gap_between_levels_at_gamma_ev": 3.635, "failures": [], "structure_from_the_learned_potential": {"cubic_cell_side_angstrom": 10.983, "positions_angstrom": {"O": [[8.461, 4.578, 0.984], [8.956, 3.071, 2.668], [0.723, 10.332, 1.434], [5.115, 8.611, 0.58], [7.403, 6.844, 5.498], [1.14, 7.579, 3.201], [9.458, 8.848, 2.343], [5.026, 4.775, 7.057], [3.346, 8.682, 9.144], [3.77, 10.954, 10.453], [10.67, 9.287, 4.557], [6.426, 10.906, 10.801], [4.166, 6.996, 2.704], [5.412, 2.184, 0.15], [7.566, 4.808, 7.03], [4.788, 9.452, 3.808], [0.529, 5.645, 1.463], [8.518, 1.104, 5.017], [3.962, 2.259, 9.141], [2.257, 4.321, 10.621], [2.923, 2.58, 1.176], [9.684, 7.141, 6.309], [7.21, 10.488, 2.271], [0.204, 2.788, 1.287], [6.192, 2.525, 2.723], [9.588, 0.694, 2.677], [10.03, 1.128, 10.704], [10.07, 8.328, 8.679], [9.788, 5.638, 3.817], [1.846, 4.407, 3.179], [7.751, 4.299, 4.602], [6.971, 6.091, 2.58], [9.483, 6.996, 0.265], [1.171, 6.333, 5.355], [4.646, 0.473, 2.113], [6.952, 6.435, 10.181], [7.913, 1.755, 0.52], [8.933, 2.29, 7.406], [4.533, 4.475, 1.539], [5.296, 10.483, 8.205], [0.908, 8.559, 7.015], [3.326, 6.77, 0.134], [7.376, 4.19, 9.297], [3.928, 7.088, 5.436], [9.114, 10.795, 8.474], [6.074, 7.119, 7.906], [1.889, 2.324, 6.25], [1.036, 6.644, 9.911], [1.089, 1.922, 9.131], [9.671, 3.714, 9.975], [2.332, 9.697, 5.001], [9.341, 5.87, 8.715], [10.051, 4.518, 6.647], [2.443, 4.241, 8.042], [0.635, 0.709, 4.077], [0.273, 0.095, 6.73], [7.001, 1.297, 8.827], [6.355, 2.274, 6.292], [3.048, 6.569, 7.844], [5.958, 8.992, 5.927], [4.619, 4.953, 9.772], [8.689, 9.753, 10.88], [5.038, 4.358, 4.468], [0.824, 10.261, 9.643], [3.41, 0.943, 4.483], [2.857, 0.251, 7.379]], "Te": [[7.7, 0.969, 6.891], [3.407, 9.182, 0.008], [3.336, 10.54, 3.24], [5.057, 6.479, 1.109], [0.318, 7.318, 0.595], [10.907, 6.883, 7.781], [9.889, 2.011, 4.049], [3.82, 9.594, 7.459], [7.855, 8.936, 1.379], [4.45, 3.181, 3.075], [3.219, 5.319, 6.434], [0.914, 0.774, 10.841], [5.309, 7.664, 4.294], [7.324, 8.111, 6.906]], "Ti": [[1.065, 8.359, 5.084], [4.038, 3.29, 10.791], [8.247, 4.934, 2.858], [6.303, 0.971, 1.533], [9.025, 3.946, 8.185], [5.295, 0.833, 9.623], [0.762, 5.886, 3.626], [8.509, 5.581, 10.383], [9.359, 2.855, 0.68], [8.256, 0.398, 10.103], [8.952, 5.529, 5.646], [6.138, 5.406, 8.732], [1.672, 0.624, 5.668], [10.668, 10.239, 2.914], [10.78, 10.001, 8.125], [6.345, 3.993, 5.822], [2.747, 5.757, 9.57], [2.379, 2.347, 8.039], [1.587, 3.891, 1.402]]}}, "structure_relaxed_by_dft": {"cubic_cell_side_angstrom": 11.031, "positions_angstrom": {"O": [[8.583, 4.605, 0.997], [8.975, 3.061, 2.676], [0.678, 10.427, 1.447], [5.146, 8.645, 0.496], [7.45, 6.813, 5.522], [1.085, 7.662, 3.183], [9.45, 8.923, 2.312], [5.083, 4.783, 7.09], [3.363, 8.779, 9.147], [3.811, 11.001, 10.551], [10.63, 9.342, 4.568], [6.451, 10.985, 10.86], [4.196, 7.11, 2.693], [5.423, 2.193, 0.159], [7.652, 4.793, 7.049], [4.764, 9.539, 3.949], [0.565, 5.701, 1.44], [8.545, 1.089, 5.049], [3.953, 2.242, 9.207], [2.278, 4.334, 10.665], [2.94, 2.613, 1.194], [9.717, 7.136, 6.366], [7.229, 10.543, 2.244], [0.21, 2.824, 1.299], [6.254, 2.636, 2.678], [9.602, 0.717, 2.703], [10.077, 1.123, 10.776], [10.154, 8.341, 8.728], [9.822, 5.652, 3.819], [1.835, 4.453, 3.186], [7.837, 4.262, 4.633], [6.964, 6.028, 2.613], [9.563, 7.005, 0.228], [1.123, 6.395, 5.327], [4.716, 0.544, 2.244], [7.016, 6.422, 10.228], [7.95, 1.76, 0.527], [8.958, 2.282, 7.442], [4.515, 4.532, 1.569], [5.276, 10.598, 8.215], [0.878, 8.582, 7.014], [3.382, 6.782, 0.11], [7.426, 4.19, 9.326], [4.017, 7.093, 5.451], [9.162, 10.844, 8.534], [6.159, 7.107, 7.935], [1.813, 2.33, 6.301], [1.083, 6.681, 9.942], [1.072, 1.935, 9.151], [9.696, 3.697, 10.017], [2.263, 9.744, 4.951], [9.432, 5.86, 8.754], [10.12, 4.511, 6.671], [2.515, 4.247, 8.083], [0.565, 0.734, 4.124], [0.233, 0.064, 6.762], [7.034, 1.295, 8.88], [6.407, 2.28, 6.315], [3.123, 6.581, 7.9], [6.039, 8.974, 5.973], [4.659, 4.938, 9.83], [8.683, 9.795, 10.905], [5.117, 4.388, 4.489], [0.808, 10.311, 9.705], [3.353, 0.942, 4.54], [2.819, 0.255, 7.416]], "Te": [[7.735, 0.975, 6.913], [3.437, 9.221, 11.009], [3.357, 10.611, 3.279], [5.082, 6.511, 1.142], [0.331, 7.352, 0.559], [10.982, 6.921, 7.796], [9.895, 2.016, 4.081], [3.822, 9.682, 7.481], [7.852, 9.0, 1.352], [4.518, 3.239, 3.09], [3.303, 5.326, 6.507], [0.897, 0.759, 10.903], [5.36, 7.747, 4.328], [7.4, 8.081, 6.926]], "Ti": [[0.997, 8.406, 5.057], [4.034, 3.291, 10.828], [8.283, 4.923, 2.861], [6.334, 1.016, 1.545], [9.101, 3.946, 8.217], [5.317, 0.846, 9.674], [0.742, 5.938, 3.612], [8.583, 5.571, 10.414], [9.411, 2.86, 0.709], [8.286, 0.419, 10.147], [9.016, 5.512, 5.666], [6.186, 5.414, 8.813], [1.617, 0.637, 5.693], [10.65, 10.284, 2.923], [10.809, 10.04, 8.175], [6.425, 4.008, 5.845], [2.78, 5.771, 9.626], [2.364, 2.336, 8.072], [1.603, 3.922, 1.421]]}}, "run_times": ["melt and quench on the learned potential PET-MAD-S 1.6 (with VASP's single points, to correct its pressure), 6 runs (99 to 102 atoms): 7,554 to 10,358 s each on 4 vCPUs (AMD EPYC).", "r²SCAN+rVV10 relaxation in VASP, 6 runs (99 to 102 atoms): 676 to 5,525 s each on 16 vCPUs (AMD EPYC, Intel Xeon).", "r²SCAN response to a field in VASP, 4 runs (99 to 102 atoms): 1,307 to 2,439 s each on 16 vCPUs (AMD EPYC).", "r²SCAN+rVV10 force constants in VASP, 4 runs (99 to 102 atoms): 545 to 670 s each on 16 vCPUs (AMD EPYC, Intel Xeon).", "r²SCAN+rVV10 elastic constants in VASP, 6 runs (99 to 102 atoms): 973 to 2,402 s each on 16 vCPUs (AMD EPYC, Intel Xeon).", "HSE06 levels in VASP, 4 runs (99 to 102 atoms): 204 to 359 s each on 16 vCPUs (AMD EPYC, Intel Xeon).", "r²SCAN optical spectrum in VASP, 4 runs (99 to 102 atoms): 492 to 921 s each on 16 vCPUs (AMD EPYC)."]}